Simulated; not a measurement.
{"formula": "Sr3Ca2Si2N6", "space_group": "C2/c", "property": "Seebeck coefficient against doping and temperature", "of": {"carriers": "holes"}, "method": {"name": "Boltzmann equation at a constant relaxation time, on HSE06's bands with spin–orbit coupling, as our own script fitted them to its levels and r²SCAN's", "program": "The DFT code and BoltzTraP2 26.3.1", "known_error": "In our only tests with gaps over 1 eV in r²SCAN, on three oxides and TiCoSb, whose gaps reach 2.2 eV, it fell short of all 14 measured coefficients, typically by a third. Our checks add no k-points between the lines that a note describes, so a value can occasionally be off by several times what they show, above all where many bands cross near an edge, as in a supercell."}, "notes": ["Each mass is that of one parabolic band with as many holes and the same conductivity or Seebeck coefficient.", "The values without an axis are for grains of all orientations side by side. In so low a symmetry the axes are the conductivity's principal ones, which are found anew at each doping and temperature.", "While one sign of carrier conducts, the coefficient depends on how the relaxation time changes with energy, and not on its length. The second set of values has scattering in proportion to the density of states, which in doped crystals missed measurements by more, nearly always falling short, and sometimes had the wrong sign.", "The highest power factor is sought among the dopings of 10¹⁷ to 10²¹ per cm³ that give the coefficient the carriers' own sign, and leave the Fermi level within 0.5 eV of the gap.", "Doping only moves the Fermi level in the static crystal's bands, which is crude at 10²¹ per cm³. Phonon drag and polarons are left out, and whether the crystal can be so doped or so heated isn't calculated.", "The remaining notes are on the crystal's structure and ground state.", "The gap in r²SCAN is typically 20 to 30% too narrow, by our tests."], "structure": {"cell": {"a": 9.923, "b": 6.396, "c": 13.016, "beta": 101.28}, "sites": [["Sr", "4e", 0, 0.1101, 0.25], ["Sr", "8f", 0.0607, 0.2371, 0.9959], ["Ca", "8f", 0.1535, 0.4229, 0.7166], ["Si", "8f", 0.2219, 0.3626, 0.4228], ["N", "8f", 0.0602, 0.4558, 0.371], ["N", "8f", 0.1579, 0.0662, 0.6516], ["N", "8f", 0.2196, 0.0802, 0.4404]], "relaxed_in": "r²SCAN", "starting_structure": "a guess, made by putting other elements into another crystal's structure, and relaxing or resizing it with learned potentials"}, "values": {"net_doping_per_cm3": [1e+18, 1e+19, 1e+20, 1e+21], "seebeck_coefficient_microvolt_per_K": {"300 K": [558, 361, 174, 63], "600 K": [657, 459, 266, 109], "900 K": [717, 519, 323, 144]}, "seebeck_coefficient_with_scattering_by_density_of_states_microvolt_per_K": {"300 K": [515, 318, 131, -16], "600 K": [591, 393, 198, 25], "900 K": [644, 446, 249, 66]}, "seebeck_coefficient_by_axis_microvolt_per_K": {"best conducting": {"300 K": [556, 359, 172, 60], "600 K": [653, 455, 262, 102], "900 K": [709, 511, 315, 136]}, "second": {"300 K": [559, 362, 175, 69], "600 K": [663, 465, 272, 114], "900 K": [724, 526, 330, 148]}, "third": {"300 K": [570, 372, 182, null], "600 K": [671, 473, 280, 134], "900 K": [745, 546, 351, 179]}}, "conductivity_over_relaxation_time_1e18_per_ohm_m_s": {"300 K": [0.022, 0.22, 2.2, 16], "600 K": [0.018, 0.18, 1.8, 13], "900 K": [0.014, 0.14, 1.4, 11]}, "conductivity_over_relaxation_time_by_axis_1e18_per_ohm_m_s": {"best conducting": {"300 K": [0.043, 0.43, 4.2, 30], "600 K": [0.035, 0.35, 3.4, 25], "900 K": [0.026, 0.25, 2.5, 19]}, "second": {"300 K": [0.019, 0.18, 1.8, 14], "600 K": [0.016, 0.16, 1.5, 12], "900 K": [0.012, 0.12, 1.2, 9.5]}, "third": {"300 K": [0.0054, 0.055, 0.56, null], "600 K": [0.0049, 0.049, 0.48, 3.9], "900 K": [0.004, 0.04, 0.4, 3.5]}}, "fermi_level_below_the_valence_band_top_eV": {"300 K": [-0.11, -0.04, 0.03, 0.17], "600 K": [-0.27, -0.15, -0.02, 0.14], "900 K": [-0.47, -0.29, -0.11, 0.1]}, "conductivity_mass_in_electron_masses": {"300 K": [1.3, 1.3, 1.3, 1.8], "600 K": [1.5, 1.5, 1.6, 2.1], "900 K": [2.0, 2.0, 2.1, 2.6]}, "seebeck_mass_in_electron_masses": {"300 K": [1.7, 1.7, 1.6, 2.2], "600 K": [1.8, 1.8, 1.8, 2.0], "900 K": [1.9, 1.9, 1.9, 1.9]}, "highest_power_factor_over_relaxation_time_1e10_W_per_m_K2_s": {"300 K": 6.8, "600 K": 17, "900 K": 23}, "doping_at_that_power_factor_per_cm3": {"300 K": 2e+20, "600 K": 5e+20, "900 K": 7e+20}, "seebeck_coefficient_at_that_power_factor_microvolt_per_K": {"300 K": 144, "600 K": 149, "900 K": 174}, "gap_of_these_bands_eV": 2.87}, "ground_state": {"method": "r²SCAN", "program": "dft", "energy_above_hull_meV_per_atom": 0, "magnetic_order": "none"}, "notes_on_the_results": {"notes": ["The bands are r²SCAN's, corrected by a fit to HSE06's own levels at 34 k-points. Near the edges the fit misses a point that is left out of it by about 1 meV, on average.", "The bands have a gap of 2.87 eV, against a gap of 2.21 eV in r²SCAN with spin–orbit coupling.", "The sums count the calculated bands' states within 1.2 eV of the band edges, with BoltzTraP2's limit on the Fermi function's argument (fd._FD_XMAX) set to 60. For the second set, our script finds the mean squared velocity at each energy in bins of 0.005 meV, on up to eight randomly shifted k-meshes.", "BoltzTraP2 interpolated the bands from 1,701 k-points that symmetry leaves distinct, and misses further points near the edges by about 1 meV. The crystal's lattice planes lie up to 12.8 Å apart, so each k-point near a band edge was put on a line of 16 across the zone, at right angles to those planes. As a check, the sums were repeated with lines of half as many, and with a Fourier series that is smoother from one line to the next, each time with other random shifts. That changes the given tables of Seebeck coefficients and conductivities by 4% or less, with a coefficient's size taken as at least 86 μV/K and at most 500. Any that it changes by over 5%, or doesn't give, is null, as is an axis's coefficient wherever its conductivity is. So is any mass or power factor that rests on one, or itself changes by over 10%, or whose best doping isn't settled."]}, "run_times": {"this_property": ["r²SCAN+SOC single point with band energies, 7 runs (26 atoms, 30 k-points): from 15 s (bands at 7 k-points) to 1.9 min (bands at 73 k-points) on 16 vCPUs, summing to 7.3 min.", "Gaussian-process model of a hybrid's correction to the bands, 3 runs: 2 to 3 s each on 4 vCPUs (AMD EPYC), summing to 7 s.", "HSE06+SOC single point with band energies, 3 runs (26 atoms, 9 k-points, light settings): from 2.0 min (bands at 9 k-points) to 2.4 min (bands at 12 k-points) on 32 vCPUs (Intel Xeon), summing to 6.8 min.", "r²SCAN+SOC single point with band energies, 18 runs (26 atoms, 30 k-points): from 76 s (bands at 84 k-points) to 3.1 min (bands at 83 k-points) on 16 vCPUs (Intel Xeon), summing to 34 min.", "BoltzTraP2, band interpolation and Boltzmann transport, 3 runs (26 atoms, 15 bands): from 26 s (857 irreducible k-points) to 66 s (1,701 irreducible k-points) on 4 vCPUs (AMD EPYC), summing to 2.5 min.", "Together these used 15 vCPU-hours."]}}